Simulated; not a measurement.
{"formula": "Hf2TiPt4Sb4", "space_group": "I-42m", "property": "phonon spectrum", "method": {"name": "harmonic phonons by finite displacements in r²SCAN", "program": "The DFT code for the forces and phonopy 4.13 for the interpolation, with our own scripts for the force constants and sums", "known_error": "In our tests of r²SCAN on insulators without moments, the highest optical frequency at Γ, without any longitudinal shift, was typically 1.3% from the measured one (91 crystals) and the entropy at 298 K 1.2% (62), with nine in ten within about 6 and 4%, but one soft polar mode was 30% too low."}, "notes": ["The force constants are from frozen waves at 4 distinct wavevectors, on a superlattice that is at least 12 Å across.", "The LO–TO splitting is from Born charges and ε∞ found by perturbation theory with r²SCAN.", "The optical frequencies at Γ are without the shift of the longitudinal modes.", "The sums over the modes are given whether or not the crystal survives to each temperature, and leave out anharmonicity and thermal expansion.", "An instability between the calculated wavevectors could be missed, as could a weak one to a uniform strain.", "The Debye temperature is that of a Debye spectrum with the same mean frequency, and can lie far from the usual one, which rests on the sound waves.", "The dispersion's lines are in the reciprocal axes of the conventional cell, and run from Γ up to the wave that doubles the primitive cell. A point with * is interpolated, which is least sure for the lowest branches, and can make a real mode imaginary. At ζ = 0 the longitudinal modes have their shift for that direction.", "Wavevectors q are in the reciprocal axes of the conventional cell.", "The values leave out spin–orbit coupling."], "caution": "The crystal's structure or ground state is in some doubt; see the notes after the results.", "values": {"has_imaginary_modes": false, "highest_frequency_cm-1": 262, "optical_frequencies_at_gamma_cm-1": [91, 91, 96, 96, 100, 106, 109, 114, 115, 115, 126, 126, 129, 135, 141, 141, 158, 160, 169, 170, 170, 184, 184, 186, 190, 203, 203, 251, 256, 256], "highest_longitudinal_frequency_at_gamma_cm-1": 261, "frequencies_at_zone_boundary_cm-1": {"q = (0, 0, 1)": [50, 50, 70, 70, 87, 89, 93, 93, 99, 108, 117, 117, 118, 121, 129, 129, 137, 142, 149, 149, 152, 165, 165, 178, 185, 186, 186, 201, 202, 202, 255, 255, 256], "q = (1/2, 0, 1/2)": [53, 62, 64, 70, 80, 89, 97, 102, 102, 108, 113, 116, 120, 124, 126, 133, 140, 147, 151, 161, 162, 165, 165, 175, 183, 184, 191, 193, 195, 197, 254, 256, 257], "q = (1/2, 1/2, 0)": [58, 63, 64, 73, 77, 78, 81, 88, 103, 118, 118, 121, 126, 132, 134, 141, 145, 147, 150, 166, 167, 174, 174, 176, 176, 178, 183, 184, 187, 197, 253, 258, 262]}, "dispersion_cm-1": {"(ζ, 0, 0)": {"ζ = 0": [0, 0, 0, 91, 91, 96, 96, 100, 106, 109, 114, 115, 115, 126, 126, 129, 135, 141, 141, 158, 160, 169, 170, 179, 184, 185, 186, 190, 203, 203, 251, 256, 261], "ζ = 1/2*": [56, 59, 62, 72, 80, 92, 92, 96, 107, 110, 112, 114, 118, 126, 129, 130, 137, 150, 153, 161, 161, 166, 168, 175, 182, 184, 185, 194, 197, 197, 254, 256, 257], "ζ = 1": [50, 50, 70, 70, 87, 89, 93, 93, 99, 108, 117, 117, 118, 121, 129, 129, 137, 142, 149, 149, 152, 165, 165, 178, 185, 186, 186, 201, 202, 202, 255, 255, 256]}, "(ζ, ζ, 0)": {"ζ = 0": [0, 0, 0, 91, 91, 96, 96, 100, 106, 109, 114, 115, 115, 126, 126, 129, 135, 141, 141, 158, 160, 169, 170, 179, 184, 185, 186, 190, 203, 203, 251, 256, 261], "ζ = 1/4*": [35, 42, 73, 75, 79, 85, 92, 97, 106, 112, 115, 117, 121, 125, 130, 133, 134, 148, 152, 162, 162, 166, 174, 176, 179, 184, 186, 194, 196, 196, 253, 256, 260], "ζ = 1/2": [58, 63, 64, 73, 77, 78, 81, 88, 103, 118, 118, 121, 126, 132, 134, 141, 145, 147, 150, 166, 167, 174, 174, 176, 176, 178, 183, 184, 187, 197, 253, 258, 262]}, "(0, 0, ζ)": {"ζ = 0": [0, 0, 0, 91, 91, 96, 96, 100, 106, 109, 114, 115, 115, 126, 126, 130, 135, 141, 141, 158, 160, 170, 170, 177, 184, 184, 186, 193, 203, 203, 254, 256, 256], "ζ = 1/2*": [30, 30, 53, 84, 84, 93, 93, 94, 101, 112, 116, 116, 120, 127, 128, 128, 137, 145, 145, 145, 157, 168, 168, 177, 185, 185, 189, 195, 203, 203, 255, 255, 255], "ζ = 1": [50, 50, 70, 70, 87, 89, 93, 93, 99, 108, 117, 117, 118, 121, 129, 129, 137, 142, 149, 149, 152, 165, 165, 178, 185, 186, 186, 201, 202, 202, 255, 255, 256]}}, "density_of_states": {"bin_width_cm-1": 20, "percent_of_modes": [0, 1, 4, 8, 11, 12, 14, 10, 14, 16, 1, 0, 9, 0]}, "mean_frequency_cm-1": 143, "mean_frequency_by_element_cm-1": {"Hf": 137, "Ti": 242, "Pt": 118, "Sb": 146}, "debye_temperature_of_the_mean_frequency_K": 275, "widest_gap_cm-1": 48, "branch_groups": [{"branches": 30, "range_cm-1": [0, 203], "kinetic_energy_percent": {"Pt": 39, "Sb": 40, "Hf": 20}}, {"branches": 3, "range_cm-1": [251, 262], "kinetic_energy_percent": {"Ti": 89}}], "zero_point_energy_meV_per_atom": 26.6, "vibrational_free_energy_meV_per_atom": {"50 K": 26, "100 K": 21, "200 K": 0, "298 K": -33, "600 K": -178, "1000 K": -430}, "vibrational_entropy_J_per_K_mol_atoms": {"50 K": 4.2, "100 K": 13.4, "200 K": 27.6, "298 K": 36.9, "600 K": 53.9, "1000 K": 66.5}, "isochoric_heat_capacity_J_per_K_mol_atoms": {"50 K": 8.7, "100 K": 17.6, "200 K": 22.6, "298 K": 23.8, "600 K": 24.7, "1000 K": 24.8}, "isochoric_specific_heat_at_298_K_J_per_g_K": 0.157, "mean_on_site_force_constant_N_per_m": {"Hf": 215, "Ti": 171, "Pt": 184, "Sb": 168}, "rms_displacement_along_one_axis_at_298_K_Å": {"Hf": 0.064, "Ti": 0.069, "Pt": 0.069, "Sb": 0.071}, "rms_displacement_along_one_axis_at_0_K_Å": {"Hf": 0.028, "Ti": 0.04, "Pt": 0.029, "Sb": 0.033}, "rms_displacement_by_axis_at_298_K_Å": {"Hf": {"c": 0.064, "perpendicular to c": 0.064}, "Ti": {"c": 0.069, "perpendicular to c": 0.069}, "Pt": {"c": 0.07, "perpendicular to c": 0.069}, "Sb": {"c": 0.071, "perpendicular to c": 0.071}}}, "structure": {"cell": {"a": 6.305, "c": 12.387}, "sites": [["Hf", "4d", 0, 0.5, 0.25], ["Ti", "2a", 0, 0, 0], ["Pt", "8i", 0.2299, 0.2299, 0.1284], ["Sb", "4c", 0, 0.5, 0], ["Sb", "4e", 0, 0, 0.2685]], "relaxed_in": "r²SCAN", "starting_structure": "a calculated one from the Open Quantum Materials Database"}, "ground_state": {"method": "r²SCAN", "program": "dft", "energy_above_hull_meV_per_atom": 4, "magnetic_order": "none"}, "notes_on_the_results": {"notes": ["The zone's boundary is listed only where a wave doubles the cell. The softest mode there has 45% of its kinetic energy on Pt, 29% on Hf and 26% on Sb, and moves the atoms mostly perpendicular to c. Hf moves furthest.", "The remaining notes are on the crystal's structure and ground state.", "Without spin–orbit coupling, a narrow gap in r²SCAN of a compound of Sb, Te, Hg or Tl can be too wide as well as too narrow."]}, "run_times": {"this_property": ["r²SCAN single point (11 atoms, 128 k-points): 32 s on 4 vCPUs (AMD EPYC).", "r²SCAN single point, 46 runs: from 17 s (11 atoms, 128 k-points) to 47 s (22 atoms, 64 k-points) on 16 vCPUs (AMD EPYC), summing to 26 min.", "r²SCAN DFPT permittivity and Born charges with their ground state (11 atoms, 5×5×5 k-mesh, further k-points of its own for the field's response): 41 s on 16 vCPUs (AMD EPYC).", "phonopy, phonon spectrum and thermal properties from given force constants (11 atoms): 3 s on 4 vCPUs (AMD EPYC).", "phonopy, phonon density of states from given force constants (11 atoms): 2 s on 4 vCPUs (AMD EPYC).", "phonopy, phonon dispersion from given force constants (11 atoms): 1 s on 4 vCPUs (AMD EPYC).", "Together these used 7.1 vCPU-hours."]}}